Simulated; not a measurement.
{"formula": "Fe5V(PO4)6", "space_group": "P1", "property": "orbital make-up of the electronic states", "method": {"name": "r²SCAN+U (U = 2.5 eV on Fe and 1 eV on V), with Löwdin's projections of the states", "program": "our DFT code", "known_error": "In our tests on eleven compounds of Cr to Ni, VASP's U, which acts on other orbitals than our DFT code's, gave the d states 1 to 9 points more of the valence edge, in one made the lowest empty state another band's, and moved the d states' centre up by up to 0.4 eV and the anion's p down by up to 0.6 in the five where those were compared, while another choice of orbitals often changes a share by 10 to 60% of itself."}, "notes": ["Our DFT code projects the states on free atoms' orbitals, made orthogonal by Löwdin's method, and our own script averages over energy, so counts and shares are approximate.", "A shell's centre is the mean energy of the middle 80% of its filled states, over all its element's atoms, and its marks are the means around their 10% and 90% points. Its count includes its share of the bonds, so a formally empty shell has one too.", "What a shell has below the lowest energy that is counted, as in the 2s bands of N, O and F, is left out, so its count can be short.", "Energies are from the valence-band top, and states are counted down to −12 eV. A shell may have gaps between its marks, so its centre is a mean and needn't be a level. Weight in a distant band can pull a mark far out, and the centre too.", "The U lowers the filled states of the shell that it acts on and raises the empty ones, so these figures depend on its size.", "The shares of the highest filled and the lowest empty state are means over any states that are degenerate with them. Those within 0.3 eV can differ, since a flatter band nearby can outweigh that state.", "The rest of the states lies in shells that aren't named, such as most elements' outer s, or in no orbital, as between the atoms. Most metals' empty p shells aren't projected on, so their neighbours' counts and shares take in part of that weight.", "The remaining notes are on the crystal's structure and ground state.", "In our tests on oxides, the gap in r²SCAN with a U missed measured ones by 0.5 eV on average, and was about as often too wide as too narrow.", "r²SCAN+U can choose the wrong magnetic order, or give one to a crystal that really has none.", "With a U, an order of the d orbitals can distort a crystal far more than it really does."], "caution": "The crystal's structure or ground state is in some doubt; see the notes after the results.", "values": {"filled_shells": {"Fe 3d": {"electrons_per_atom": 5.7, "centre_eV": -6.15, "lower_mark_eV": -8.8, "upper_mark_eV": -2.0}, "V 3d": {"electrons_per_atom": 2.9, "centre_eV": -3.92, "lower_mark_eV": -8.0, "upper_mark_eV": -0.4}, "P 3p": {"electrons_per_atom": 1.0, "centre_eV": -6.28, "lower_mark_eV": -8.2, "upper_mark_eV": -3.4}, "O 2p": {"electrons_per_atom": 5.1, "centre_eV": -4.09, "lower_mark_eV": -8.1, "upper_mark_eV": -1.6}}, "shares_within_0.3_eV_of_the_valence_band_top_percent": {"Fe 3d": 91, "O 2p": 7, "the rest": 2}, "shares_within_0.3_eV_of_the_conduction_band_bottom_percent": {"Fe 3d": 56, "V 3d": 29, "O 2p": 12, "P 3p": 1, "the rest": 2}, "shares_of_the_highest_filled_state_percent": {"Fe 3d": 90, "O 2p": 7, "the rest": 2}, "shares_of_the_lowest_empty_state_percent": {"Fe 3d": 91, "O 2p": 8, "the rest": 1}, "other_spins_edge_below_the_valence_band_top_eV": 0.41, "other_spins_edge_above_the_conduction_band_bottom_eV": 0.21, "top_and_bottom_have_opposite_spins": false}, "structure": {"cell": {"a": 8.368, "b": 8.393, "c": 8.41, "alpha": 61.24, "beta": 61.39, "gamma": 61.41}, "sites": [["Fe", "1a", 0, 0, 0], ["Fe", "1a", 0.1406, 0.142, 0.1437], ["Fe", "1a", 0.4956, 0.4962, 0.4966], ["Fe", "1a", 0.6413, 0.6418, 0.6428], ["Fe", "1a", 0.7884, 0.7899, 0.7911], ["V", "1a", 0.2842, 0.286, 0.2869], ["P", "1a", 0.0948, 0.3949, 0.6845], ["P", "1a", 0.1905, 0.8942, 0.6007], ["P", "1a", 0.3947, 0.6838, 0.0953], ["P", "1a", 0.5977, 0.1908, 0.8958], ["P", "1a", 0.684, 0.0962, 0.3957], ["P", "1a", 0.8932, 0.6005, 0.1933], ["O", "1a", 0.0317, 0.8301, 0.6352], ["O", "1a", 0.0498, 0.3987, 0.216], ["O", "1a", 0.0814, 0.2384, 0.8811], ["O", "1a", 0.1443, 0.3228, 0.524], ["O", "1a", 0.1484, 0.9629, 0.7563], ["O", "1a", 0.2115, 0.053, 0.4006], ["O", "1a", 0.2405, 0.882, 0.0793], ["O", "1a", 0.2461, 0.4731, 0.6399], ["O", "1a", 0.3214, 0.5239, 0.1431], ["O", "1a", 0.3903, 0.7334, 0.5876], ["O", "1a", 0.3958, 0.2116, 0.0533], ["O", "1a", 0.472, 0.6372, 0.2475], ["O", "1a", 0.524, 0.1458, 0.3218], ["O", "1a", 0.5537, 0.6897, 0.8958], ["O", "1a", 0.5854, 0.3906, 0.735], ["O", "1a", 0.633, 0.0329, 0.8311], ["O", "1a", 0.6387, 0.2469, 0.4738], ["O", "1a", 0.6901, 0.8956, 0.5533], ["O", "1a", 0.7315, 0.5872, 0.3923], ["O", "1a", 0.7529, 0.1481, 0.9667], ["O", "1a", 0.8295, 0.6373, 0.034], ["O", "1a", 0.8825, 0.0831, 0.2405], ["O", "1a", 0.8943, 0.5527, 0.691], ["O", "1a", 0.9632, 0.7551, 0.1535]], "relaxed_in": "r²SCAN+U (U = 2.5 eV on Fe and 1 eV on V)", "starting_structure": "a calculated one from the Materials Project"}, "ground_state": {"method": "r²SCAN+U", "program": "our DFT code", "energy_above_hull_meV_per_atom": 26, "magnetic_order": "ferrimagnetic"}, "notes_on_the_results": {"notes": ["The remaining notes are on the crystal's structure and ground state.", "The crystal's structure is within 0.1 Å of space group R3.", "The crystal's relaxation began in space group R3 with 36 atoms in the primitive cell, and didn't keep that symmetry.", "The electrons with a U may settle in several states, and this is the lowest that a search found in this cell."]}, "run_times": {"this_property": ["Our DFT code, r²SCAN+U single point with density of states (36 atoms, 5×5×5 k-mesh, 8×8×8 k-mesh for the density of states, spin-polarised): 13 min on 16 vCPUs (AMD EPYC)."]}}